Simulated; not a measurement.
{"fragment": "SiH3Cl", "formula": "SiH3Cl", "face": "tetragonal WSi₂(112)", "about": "Part of a network of reactions for the thermal atomic layer deposition of WSi2 on itself. The slab was cut from the crystal at rev-vdW-DF2's lattice (a = 3.226, c = 7.858 Å), and is 8.4 Å thick, with its lowest 57% of atoms held and Si outermost. In rev-vdW-DF2 it had the lowest surface energy of 19 endings of 9 low-index faces that aren't polar, each in its smallest cell, at chemical potentials midway between those of the film's equilibria with its two neighbouring solids. In rev-vdW-DF2's tests of this slab with Cl, CO and an adatom, a finer k-mesh than the energies' moved an energy of adsorption by up to 0.005 eV (0.3%), a wider cell (where the site was the same) by 0.04 eV (2.4%), and more held layers by 0.09 eV (5.5%), where the percentages are of those energies' mean size. Its outer atoms shift off their symmetric places, in patterns that lie within 0.02 eV a cell of one another. The film is taken to be this form of the crystal, though it may grow in another, or be amorphous.", "method": "Plane-wave PAW DFT. rev-vdW-DF2 made the structures and vibrations, from starts that learned potentials proposed, and r²SCAN+rVV10, optB88-vdW and RPBE are single points on those structures. optB88-vdW is close kin to rev-vdW-DF2, so their agreement shows little, and RPBE has no dispersion, so it binds large fragments too weakly. A star marks what is adsorbed. Each fragment is alone in its cell on a clean face, where a film that grows is crowded and rough. Energies are electronic, with no zero-point energy unless they say so. The slab is W24Si60, with its lowest 48 atoms held, in a cell of 1.24 nm² by 25 Å, with a dipole correction. Its k-mesh is 2×2 shifted for structures and 3×3 for energies, which are extrapolated from a Gaussian smearing of 0.2 eV. Each energy had a search for lower electronic states. rev-vdW-DF2's also tested for a magnet, and the other methods have spin only where it found one. Free molecules and solids were relaxed in rev-vdW-DF2 too, in cells and meshes of their own, and each method has one cutoff for them and the slab. Atoms count as bonded within 1.22 times the sum of their covalent radii plus 0.1 Å, and hollows of different stacking aren't told apart. Wavenumbers are with the slab held still, so by the reduced mass the stretch of a bond to one of its atoms is too low, by up to about half where that atom is much the lighter.", "search": "The learned potential PET-MAD relaxed 40 starts, which were made by bringing the free molecule down onto the face, so a form that lies behind a barrier isn't among them. It then tried 16 changes to the lowest. Another learned potential relaxed 96 more starts. DFT relaxed 5 of the proposed structures.", "known_errors": ["Against 9 binding energies of H, O and small molecules on Ru, Rh and Ir, derived from measurements, the mean absolute error was 0.33 eV (29% of the mean size) in rev-vdW-DF2, 0.49 (43%) in r²SCAN+rVV10, 0.33 (29%) in optB88-vdW and 0.29 (25%) in RPBE. In rev-vdW-DF2, all of them were too strong. RPBE's error is mostly that of NH₃ and two alkanes, which it binds too weakly or not at all. In rev-vdW-DF2, 7 differences between them of over 0.2 eV (0.61 on average) were 25% off, and 100% had the right sign. So rev-vdW-DF2 missed our pass mark (0.2 eV and 25%, with differences under 50% off and 85% right in sign). Trends between faces are barely tested. No measured case had a halogen, a precursor or a large ligand, or was on Mo or a compound.", "A random 75 early fragments were searched again, about three times as hard and from another seed. In rev-vdW-DF2 that found a state over 0.1 eV lower (3% of a mean formation energy) in 6 of them, by at most 0.8 eV. The larger ones among them had had about 50 to 65 starts on PET-MAD, where later ones have 112."], "adsorption_energy_eV": {"reaction": "SiH3Cl(g) → SiH3Cl*", "rev-vdW-DF2": -0.34, "r²SCAN+rVV10": -0.35, "optB88-vdW": -0.39, "RPBE": 0.14, "range": "0.53 eV, 174% of their mean size (0.05 eV without RPBE)", "signs": "differ, but only by RPBE's"}, "formation_energy_eV": {"reaction": "SiH4(g) + HCl(g) → SiH3Cl* + H2(g)", "rev-vdW-DF2": -1.09, "r²SCAN+rVV10": -1.14, "optB88-vdW": -1.18, "RPBE": -0.54, "range": "0.64 eV, 65% of their mean size (0.09 eV without RPBE)", "signs": "agree"}, "desorption": {"about": "Whole, by detailed balance with an ideal gas, assuming that every collision sticks with no barrier, on 15 sites a nm². It may react sooner. The adsorbate's atoms vibrate harmonically on a rigid slab, with imaginary modes and those under 50 cm⁻¹ raised to that, which understates the entropy of what is loosely bound.", "°C": [200, 300, 400], "rev-vdW-DF2_zero_point_change_on_adsorbing_eV": 0.02, "free_energy_of_adsorption_at_10_Pa_eV": {"rev-vdW-DF2": [0.74, 0.95, 1.16], "r²SCAN+rVV10": [0.73, 0.94, 1.14], "optB88-vdW": [0.68, 0.89, 1.1]}, "log10_rate_constant_per_s": {"rev-vdW-DF2": [11.9, 12.3, 12.6], "r²SCAN+rVV10": [11.8, 12.2, 12.5], "optB88-vdW": [11.3, 11.8, 12.1], "range": [0.6, 0.5, 0.5]}, "unbound_at_this_structure_or_too_weakly_bound_for_a_rate_in": ["RPBE"]}, "in_rev-vdW-DF2": {"bonded": "no bond to the slab", "bonds_to_the_slab_Å": "none, and the nearest contact is 3.10 Å", "own_bonds_Å": {"Si1–H2": 1.49, "Si1–H3": 1.49, "Si1–H4": 1.49, "Si1–Cl5": 2.09}, "bader_charge_e": -0.02, "bader_charges_e": {"Si1": 2.67, "H2": -0.64, "H3": -0.65, "H4": -0.65, "Cl5": -0.75}, "work_function_eV": {"clean": 4.63, "with_it": 4.46}, "largest_move_of_a_slab_atom_Å": 0.07, "wavenumbers_cm-1": "17 31 42 48 72 149 498 627 629 892 901 916 2162 2188 2195", "structure_Å": "Si1 0.00 0.00 3.11; H2 -0.31 0.54 4.45; H3 -0.75 0.73 2.05; H4 1.46 0.01 2.85; Cl5 -0.64 -1.98 3.10"}, "run_times": ["a search for a fragment's poses with the learned potential PET-MAD (89 atoms): 133 s on 16 vCPUs (AMD EPYC).", "relaxations with a learned potential, and not DFT (89 atoms): 9 s on one shared H100.", "rev-vdW-DF2 relaxation of a slab, 6 runs (84 to 89 atoms): 26 to 166 s each on 16 vCPUs (AMD EPYC).", "rev-vdW-DF2 single point on a slab, with a search for lower electronic states, 3 runs (84 to 89 atoms): 16 to 170 s each on 16 vCPUs (AMD EPYC).", "r²SCAN+rVV10 single point on a slab, with a search for lower electronic states, 2 runs (84 to 89 atoms): 82 to 94 s each on 16 vCPUs (AMD EPYC).", "optB88-vdW single point on a slab, with a search for lower electronic states, 2 runs (84 to 89 atoms): 29 to 44 s each on 16 vCPUs (AMD EPYC).", "RPBE single point on a slab, with a search for lower electronic states, 2 runs (84 to 89 atoms): 19 to 20 s each on 16 vCPUs (AMD EPYC).", "rev-vdW-DF2 force constants of an adsorbate by finite differences in the DFT code (89 atoms): 272 s on 16 vCPUs (AMD EPYC)."]}